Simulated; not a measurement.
{"formula": "Rb2KTl3Cl6", "space_group": "C2/m", "property": "refractive index and optical absorption", "method": {"name": "r²SCAN+rVV10 by independent particles, moved to HSE06's gap, without excitons, local fields, phonons or spin–orbit coupling", "program": "dft", "known_error": "In our tests on 54 crystals with direct gaps over 1.2 eV, it missed the refractive index measured below the gap by 3% on average, while Abbe numbers were about a quarter too high, and absorption near the edge was often only half the measured."}, "notes": ["If p, d or f levels of Tl form a band edge, spin–orbit coupling mixes them, which can shrink the spread between polarisations.", "The onsets share the error of HSE06's gap. In our tests on ten halides of Tl or Pb, HSE06 without spin–orbit coupling missed the measured gap by 0.3 eV on average, either way.", "In our tests on five halides of Tl or Pb, HSE06's gap with the coupling was 0.4 to 1.0 eV narrower than the measured one.", "Coordinates of k are in the reciprocal axes of the conventional cell.", "The remaining notes are on the crystal's structure and ground state.", "Without spin–orbit coupling, the gap in r²SCAN+rVV10 of a halide of Tl or Pb is typically about 10% too narrow.", "With spin–orbit coupling a gap in r²SCAN+rVV10 is usually too narrow, so it needn't be nearer the real one than the gap without."], "caution": "Some of these results are doubtful; see the notes after them.", "values": {"refractive_index_at_long_wavelengths": 1.79, "electronic_permittivity": 3.22, "refractive_index_at_589_nm": 1.84, "birefringence_at_long_wavelengths": 0.001, "birefringence_at_589_nm": 0.001, "abbe_number": 27, "onset_of_direct_absorption_at_1_per_μm_eV": 4.76, "onset_above_band_gap_eV": 0.15, "onset_of_direct_absorption_at_10_per_μm_eV": 5.3, "direct_absorption_at_589_nm_per_μm": 0, "efficiency_of_an_ideal_solar_cell_0.5_μm_thick_by_direct_absorption_percent": 0.0}, "structure": {"cell": {"a": 19.738, "b": 4.522, "c": 9.077, "beta": 103.21}, "sites": [["Rb", "4i", 0.3343, 0, 0.6703], ["K", "2a", 0, 0, 0], ["Tl", "2c", 0, 0, 0.5], ["Tl", "4i", 0.3329, 0, 0.166], ["Cl", "4i", 0.1613, 0, 0.0751], ["Cl", "4i", 0.1654, 0, 0.583], ["Cl", "4i", 0.497, 0, 0.2415]], "relaxed_in": "r²SCAN+rVV10", "starting_structure": "a calculated one from the Alexandria database"}, "ground_state": {"method": "r²SCAN+rVV10", "program": "dft", "energy_above_hull_meV_per_atom": 25, "magnetic_order": "none"}, "notes_on_the_results": {"notes": ["Every transition is moved up by 0.63 eV, which makes the least direct gap 4.62 eV, as in HSE06. That is also its band gap, to within 0.02 eV.", "The transition across r²SCAN+rVV10's least direct gap, at the zone-boundary point k = (1, 0, −0.5), is allowed: its Kane energy 2|p|²/m is 1.09 eV, as a mean over polarisations.", "Some polarisation reaches 1 per μm at 4.64 eV, and at 5.14 eV all of them do, a spread of 0.50 eV. The first polarisation lies at 34° from c and the last at 49° from c, 84° apart.", "Up to 12 eV, the mean ε₂, smoothed by 0.1 eV, has peaks of 2.5 at 5.6 eV, 6.3 at 6.7 eV and 2.8 at 9.3 eV.", "Spin–orbit coupling, which is left out, narrows the least direct gap by 0.18 eV, and may move the onsets by as much."]}, "run_times": {"this_property": ["HSE06 single point with band energies (12 atoms, 15 k-points, bands at 7 k-points): 22 s on 16 vCPUs (Intel Xeon).", "r²SCAN+rVV10 single point with independent-particle optics (12 atoms, 36 k-points, 123 bands, k·p interpolation between the k-points): 2.5 min on 4 vCPUs (Intel Xeon).", "r²SCAN+rVV10 single point with independent-particle optics (12 atoms, 36 k-points, 1 k-point for the optics, 33 empty bands): 58 s on 4 vCPUs (Intel Xeon).", "Together these used 20 vCPU-minutes."]}}